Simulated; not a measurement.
{"film": "amorphous In–Ga–Zn oxide (In:Ga:Zn = 1:3:2)", "defect": "one H in an oxygen vacancy", "series": "Single H atoms in oxygen vacancies in amorphous In–Ga–Zn oxide (In:Ga:Zn = 1:3:2), from site to site", "method": "Plane-wave PAW DFT in our DFT code, at the one k-point (¼, ¼, ¼) and at the film's own fixed lattice. r²SCAN found the structures, with the middle of a smooth cutoff at 330 eV in the searches and then at 540 eV. HSE06, DD-PBE0 and HISS are single points at those structures, at 510 eV. DD-PBE0 has 1/ε∞ = 0.294 of exact exchange, by the film's calculated ε∞, and HISS is a double range-separated hybrid. An even number of electrons was relaxed without spin, and then tested for a lower magnetic state in r²SCAN, but in the hybrids only at saddles with a narrow gap. \"HSE06, relaxed\" is no single point, but has each structure converged again in HSE06. At each charge DFT relaxed starting structures about the site, and for a full shell that stayed there a learned potential proposed more. The lowest form at the site was taken, which needn't be the lowest in the cell. Where hops were searched, it then settled, step by step, into any lower minimum that it reaches with its electrons kept, either over less than 0.2 eV or, if that minimum is no hop away, by a way no higher than its lowest hop. Values are for the settled form unless they say otherwise. Only forms with the H on metal were searched, and a hydroxyl beside trapped electrons may lie lower. Further electrons count as the defect's if a metal within 4.2 Å of the H has a good share of them, so their trap may be a new bond beside it. Some starts at −1 moved metals or an O by 1 to 3 Å to make room for one, and how fast such a form arises is unknown. The learned potential followed up only the first round of those starts, and only where that gave a new or lower form. A formation energy has the Fermi level at the conduction edge, counts O from ½O₂ and H from ½H₂ at rest, and has Kumagai and Oba's correction for a charge's images. A level (q/q′) is the Fermi level at which those charges tie. Levels are counted from the same method's conduction edge in the perfect cell, with its atoms at rest, so a negative one is in the gap and a positive one in the band. That edge is at Γ, from a 2×2×2 mesh. Electrons that spread over more than a quarter of the atoms are the band's, and give no value. Atoms' shares and charges, lengths and harmonic wavenumbers are r²SCAN's. A free energy adds the ideal gas and three modes for each atom that comes or goes, and no other change in the film's vibrations or edges. To see whether the glass itself had relaxed, each full shell's form was undone, with any missing O put back in the best of up to 25 holes. A form one hop away wasn't, and may include such a gain. It's the end of one of the lowest few hops, and others may end lower. In, Ga and Zn count as bonded to O within 2.65, 2.35 and 2.5 Å, and to H within 2.45, 2.2 and 2.25. A bond to O is broken or made if it passes that by 0.15 Å on both sides. Coordinates are in Å from the O, the vacant site, the H or the middle of two H.", "film's_making": "The film is modelled by 8 cubic, periodic and stoichiometric cells of 168 atoms, with no surface and no hydrogen of their own. A learned potential cooled each from a melt, at 10 K/ps from 1,900 to 700 K, at no pressure. r²SCAN relaxed the cells to zero pressure, though a cube keeps a shear stress of about 1 GPa, and aged them: it put a vacancy (neutral, and +2) or a proton at each O, or a hydride beside each metal atom, relaxed, undid that and relaxed again, and kept any form that was over 0.04 eV lower with no O–O or metal–metal bond. A wider search can still find lower ones. A sputtered or ALD film isn't made so, and its structure may differ.", "known_errors": "At 34 sites r²SCAN's search was repeated with twice the effort and another seed. Of their 60 forms, 49 kept their energy within 0.05 eV. Seven came out lower, by up to 0.4 eV (about 30% of r²SCAN's gap), and four higher, by up to 0.75. Forms in five compositions were relaxed again in cells eight times as large, in r²SCAN at the lower cutoff and with no new search. Some bare vacancies then gave their electrons to the band, and fell by 0.4 to 1.5 eV (30% of r²SCAN's gap or more), so the small cell can hold forms that a film wouldn't. They were all three neutral ones whose filled level lay within 0.3 eV of the conduction edge, three of 13 from there to 0.7, and seven of nine at +1 within 0.6, but none of 13 deeper forms. With electrons kept at the defect, 39 levels moved by 0.05 eV (root mean square; 4% of that gap), and 81 formation energies by 0.06, but 20 others, in which more than five atoms move over 0.5 Å, by 0.18 (15%). At the same structures, 16 r²SCAN levels differed in VASP by 0.04 eV, and 40 formation energies by 0.07 (root mean squares; 3 and 5% of the gap). From each method's conduction edge, 29 levels lay on average 0.57 eV higher in r²SCAN than in the RPA with G₀W₀'s edge, and 0.40 higher in HSE06 (19 and 14% of G₀W₀'s gap). DD-PBE0's and HISS's differed from the RPA's by 2 and 5% of it (root mean squares), though their gaps are 17% wider. Those tests were made before starts that rearrange the film were added at −1. With about twice the starts, that form's energy then stayed within 0.05 eV at 11 of 16 sites, fell at two, by up to 0.7 eV (about half of r²SCAN's gap), and rose at three, by up to 0.5. In cells eight times as large, 20 forms with two electrons trapped beside one H were relaxed again too. Five of the nine whose filled level lay over r²SCAN's conduction edge or within 0.3 eV of it gave them to the band, but none of 11 deeper ones. With their electrons kept, their levels moved by 0.05 eV (root mean square; 3% of r²SCAN's gap). ", "lab_check": "We found no measured thermodynamic level or formation energy of this defect in an amorphous film, so those and their trends with composition are unchecked. In crystalline ZnO, r²SCAN makes H on an O site a shallow donor, as is observed. Five of hydrogen's harmonic wavenumbers in crystalline ZnO and In₂O₃ were 5.3% from measured ones in r²SCAN (root mean square, with the stretches' anharmonicity taken out), which just misses our bar of 5%. This defect's two were 8% low and 5% high. HSE06's gap of amorphous InGaZnO₄ is 21% under measured ones, and DD-PBE0's and HISS's are 8 to 9% over.", "cell": {"atoms": "In12 Ga36 Zn24 O96", "side_Å": 12.82, "film's_density_g/cm³": 5.48}, "site": "cell 1, site 116 (InGa3), an O that was chosen at random, apart from its cell's others", "that_O_in_the_perfect_film": {"its_metals_(and_how_many_O_each_has)": "Ga at 1.86 Å (4 O), Ga at 1.87 Å (4 O), Ga at 2.19 Å (5 O), In at 2.30 Å (6 O)", "Bader_charge_e": -1.34, "electron's_potential_energy_over_the_mean_at_O_eV": -0.25, "atoms_within_3.5_Å_xyz": "O 0.00 0.00 0.00; Ga -0.77 -0.08 1.70; Ga -0.03 -1.28 -1.36; Ga 1.96 0.66 -0.74; In -1.17 1.90 -0.55; O 1.05 2.26 -0.57; O 1.35 -0.35 -2.29; O -1.74 1.44 1.48; O -1.45 -0.57 -2.24; O 2.68 -0.38 0.62; O 0.67 0.27 2.82; O -1.59 -1.66 1.87; O 0.38 -2.95 -0.75; Ga 2.11 -0.77 2.27; Zn -0.55 -3.11 1.07"}, "cell's_gap_eV": {"r²SCAN": 1.62, "HSE06": 2.77, "DD-PBE0": 3.9, "HISS": 3.68, "HSE06, relaxed": 2.83}, "calculated_static_permittivity_in_the_correction": 11.3, "charges": [{"charge": "+1", "starting_structures": "27", "hydrogen_is": "H on metal", "hydrogen": [{"nearest_O_Å": 2.593, "its_metals": "Ga at 1.60 Å (3 O)", "Bader_charge_e": -0.47}], "from_the_chosen_site_Å": 0.47, "film's_change": {"furthest_move": "Ga by 0.66 Å", "move_over_0.5_Å": "1 Ga", "bonds_made": "1 In–O and 1 Ga–O"}, "atoms_within_3.5_Å_xyz": "H 0.00 0.00 0.00; Ga -0.04 -0.81 -1.38; Ga -1.17 0.40 1.95; Ga 2.06 1.09 -1.12; O 2.57 0.05 0.31; O -1.47 0.04 -2.20; O -1.64 -1.30 1.65; O 0.56 0.71 2.53; In -1.40 2.18 -0.97; O -1.94 1.72 1.01; Ga 1.96 -0.37 1.94; O 0.87 2.48 -0.91; O 1.27 0.02 -2.49; O 0.31 -2.59 -1.03; Zn -0.57 -2.72 0.83; O 1.11 -2.06 2.06", "H's_wavenumbers_cm⁻¹": [1778, 776, 703], "formation_energy_eV": {"r²SCAN": 3.63, "HSE06": 3.79, "DD-PBE0": 4.33, "HISS": 4.53, "HSE06, relaxed": 3.83}, "of_which_the_images'_correction_in_r²SCAN_eV": 0.12, "to_add_for_a_free_energy_eV": {"note": "Those two gases can't be in equilibrium together. In H₂, water sets a far lower potential for O, which wasn't calculated."}}, {"charge": "0", "starting_structures": "11, of which 6 gave electrons to the conduction band", "hydrogen_is": "H on metal", "hydrogen": [{"nearest_O_Å": 2.576, "its_metals": "Ga at 1.62 Å (3 O)", "Bader_charge_e": -0.46}], "trapped_electrons": {"of_the_highest_filled_level": "Ga with 3 O has 25% (and gains 0.44 e), In with 5 O has 14% (and gains 0.30 e)", "closest_of_those_metals": "Ga–In at 3.03 Å, against 3.02 in the perfect film"}, "from_the_chosen_site_Å": 0.31, "film's_change": {"furthest_move": "O by 2.52 Å", "move_over_0.5_Å": "4 O and 2 Ga", "bonds_broken": "1 In–O, 1 Ga–O and 1 Zn–O", "bonds_made": "3 Ga–O and 3 Zn–O"}, "trapped_electrons'_Kohn–Sham_level_eV": {"r²SCAN": -1.07, "HSE06": -1.78, "DD-PBE0": -2.82, "HISS": -2.48, "HSE06, relaxed": -1.62}, "formation_energy_eV": {"r²SCAN": 5.12, "HSE06": 5.22, "DD-PBE0": 5.38, "HISS": 5.98, "HSE06, relaxed": 5.19}}, {"charge": "−1", "starting_structures": "77, of which 43 gave electrons to the conduction band and 5 went to another place or bonding", "hydrogen_is": "H on metal", "hydrogen": [{"nearest_O_Å": 2.477, "its_metals": "Ga at 1.57 Å (3 O)", "Bader_charge_e": -0.47}], "trapped_electrons": {"of_the_highest_filled_level": "Ga with 3 O has 21% (and gains 0.66 e), In with 4 O has 17% (and gains 0.55 e)", "closest_of_those_metals": "Ga–In at 2.64 Å, against 3.02 in the perfect film"}, "from_the_chosen_site_Å": 0.66, "film's_change": {"furthest_move": "O by 2.56 Å", "move_over_0.5_Å": "4 O and 2 Ga", "bonds_broken": "1 In–O, 1 Ga–O and 1 Zn–O", "bonds_made": "3 Ga–O and 3 Zn–O"}, "atoms_within_3.5_Å_xyz": "H 0.00 0.00 0.00; Ga -0.14 -0.72 -1.39; Ga -1.53 0.85 1.64; O 2.42 0.27 0.47; Ga 1.89 1.27 -0.99; Ga 1.64 -0.10 2.05; O -1.86 -0.95 1.63; O 0.12 -2.50 -0.98; O 1.18 0.22 -2.42; Zn -0.81 -2.44 0.92; O 0.22 0.99 2.55; O -1.57 0.01 -2.27; In -1.56 2.31 -0.56; O 0.79 2.70 -0.71; O 0.86 -1.83 2.18", "H's_wavenumbers_cm⁻¹": [1910, 784, 673], "trapped_electrons'_Kohn–Sham_level_eV": {"r²SCAN": -0.98, "HSE06": -1.71, "DD-PBE0": -2.73, "HISS": -2.35, "HSE06, relaxed": -1.78}, "formation_energy_eV": {"r²SCAN": 4.48, "HSE06": 4.23, "DD-PBE0": 3.89, "HISS": 4.56, "HSE06, relaxed": 4.16}, "of_which_the_images'_correction_in_r²SCAN_eV": 0.11, "to_add_for_a_free_energy_eV": {"note": "Those two gases can't be in equilibrium together. In H₂, water sets a far lower potential for O, which wasn't calculated."}}], "level_(+1/−1)_from_the_conduction_edge_eV": {"r²SCAN": 0.43, "HSE06": 0.22, "DD-PBE0": -0.22, "HISS": 0.02, "HSE06, relaxed": 0.17}, "stable_charge_at_the_conduction_edge,_before_any_hop": {"r²SCAN": "+1", "HSE06": "+1", "DD-PBE0": "−1", "HISS": "+1", "HSE06, relaxed": "+1"}, "those_methods_agree_on_it": false, "formation_energy_of_this_site's_vacancy_with_no_H,_before_any_settling_elsewhere,_by_charge_eV": {"+2": {"r²SCAN": 3.72, "HSE06": 4.11, "DD-PBE0": 5.19, "HISS": 5.36, "HSE06, relaxed": 4.2}, "0": {"r²SCAN": 3.69, "HSE06": 3.52, "DD-PBE0": 3.62, "HISS": 3.98, "HSE06, relaxed": 3.52}}, "energy_of_filling_it_from_H₂,_for_each_H,_with_electrons_at_the_conduction_edge_eV": {"from charge 0 to +1": {"r²SCAN": -0.07, "HSE06": 0.27, "DD-PBE0": 0.71, "HISS": 0.54, "HSE06, relaxed": 0.31}, "from charge +2 to +1": {"r²SCAN": -0.09, "HSE06": -0.33, "DD-PBE0": -0.86, "HISS": -0.83, "HSE06, relaxed": -0.37}}, "notes": ["At charge −1, the film doesn't go back once the defect is undone, but in r²SCAN stays 0.74 eV over where it began."], "note_on_the_runs": "A run of rough relaxations has up to four, with the time of all and the steps of the longest.", "run_times": ["rough r²SCAN relaxations of a search, in our DFT code, 14 runs (168 atoms): 70 to 373 s each on 8 vCPUs (AMD EPYC).", "relaxations with a learned potential, and not DFT, 2 runs (168 atoms): 4 to 7 s each on one shared H100.", "rough r²SCAN relaxations of a search, in our DFT code, 34 runs (168 atoms): 259 to 3,814 s each on 4 vCPUs (AMD EPYC, Intel Xeon).", "r²SCAN relaxation and single point, in our DFT code, 4 runs (168 atoms): 213 to 710 s each on 8 vCPUs (AMD EPYC, Intel Xeon).", "single points in HSE06, DD-PBE0, HISS, with the search for lower states, in our DFT code, 2 runs (168 atoms): 43 to 44 s each on one H200.", "HSE06 relaxation and single point, in our DFT code, 2 runs (168 atoms): 25 to 26 s each on one H200.", "r²SCAN force constants by finite differences, in our DFT code, 2 runs (168 atoms): 177 to 572 s each on 8 vCPUs (AMD EPYC, Intel Xeon).", "single points in HSE06, DD-PBE0, HISS, with the search for lower states, in our DFT code, 2 runs (168 atoms): 55 to 136 s each on one H100.", "HSE06 relaxation and single point, in our DFT code, 2 runs (168 atoms): 38 to 61 s each on one H100.", "the molecule O₂ in each method, in our DFT code (2 atoms): 68 s on one H200.", "the molecule H₂ in each method, in our DFT code (2 atoms): 68 s on one H200.", "r²SCAN force constants by finite differences, in our DFT code (168 atoms): 12 s on one H200.", "rough r²SCAN relaxations of a search, in our DFT code (168 atoms): 8 s on one H200.", "r²SCAN relaxation and single point, in our DFT code (168 atoms): 15 s on one H200.", "single points in r²SCAN, HSE06, DD-PBE0, HISS, with the search for lower states, in our DFT code (168 atoms): 123 s on one H200.", "single points in HSE06, with the search for lower states, in our DFT code (168 atoms): 35 s on one H200."]}